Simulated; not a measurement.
{"formula": "BaLaAgTe2Se", "space_group": "Cmcm", "property": "lattice thermal conductivity", "of": {"temperature_K": 600}, "method": {"name": "the phonons' Boltzmann equation with three-phonon, four-phonon and isotope scattering, and wave-like tunnelling between branches, on forces from r²SCAN+rVV10", "program": "The DFT code, phono3py 4.13 and FourPhonon 1.3, with our own scripts for the force constants", "known_error": "In our tests near 300 K, some in PBEsol, crystals that were too anharmonic for this method or had imaginary modes came out at 0.3 to 4 times the measured value."}, "notes": ["The crystal is taken as perfectly ordered, and any mixing of its elements on one kind of site, as in a solid solution, would usually lower the conductivity, and greatly if their masses differ widely.", "Wavevectors q are in the reciprocal axes of the conventional cell.", "The values leave out spin–orbit coupling.", "The remaining notes are on the crystal's structure and ground state.", "r²SCAN+rVV10 puts Cu's and Ag's filled d levels too high, so such a compound's gap is typically 0.6 to 1.1 eV too narrow, and can close.", "With spin–orbit coupling a gap in r²SCAN+rVV10 is usually too narrow, so it needn't be nearer the real one than the gap without."], "caution": "Some of these results are doubtful; see the notes after them.", "values": {"conductivity_W_per_m_K": null}, "structure": {"cell": {"a": 4.563, "b": 14.907, "c": 11.25}, "sites": [["Ag", "4c", 0, 0.4738, 0.25], ["Ba", "4c", 0, 0.7347, 0.25], ["La", "4a", 0, 0, 0], ["Te", "8f", 0, 0.3538, 0.0596], ["Se", "4c", 0, 0.0745, 0.25]], "relaxed_in": "r²SCAN+rVV10", "starting_structure": "a calculated one from the Open Quantum Materials Database"}, "ground_state": {"method": "r²SCAN+rVV10", "program": "dft", "energy_above_hull_meV_per_atom": 0, "magnetic_order": "none"}, "notes_on_the_results": {"notes": ["The conductivity isn't settled, since in displacements as large as thermal motion's at 600 K the cubic forces are 30.1% of the harmonic ones, and we trust force constants of the lattice at rest only up to 30%. Its phonons' widths are on average 5.6% of their frequencies. The fitted force constants give no imaginary phonon.", "The solution itself came to 0.88 W/(m K), as a mean over directions. That and the figures below may be far off, and count as no values. In our tests, crystals that were too anharmonic mostly came out at 0.4 to 0.9 times their measured conductivities, but CuI at 4 times. The force constants were fitted to the forces in 118 randomly displaced supercells, with Born charges found by perturbation theory with r²SCAN.", "By direction, the solution came to 1.09 W/(m K) along a, 0.71 along b and 0.84 along c.", "The heat capacity is 1.29 MJ/(m³ K). In displacements as large as classical thermal motion's, the cubic forces are 30% of the harmonic ones. The strongest bonds set that figure, which says little of a loosely held atom. Over all the modes, most of which carry little heat, the phonons' widths are on average 5.6% of their frequencies, and would be 3.7% without four-phonon scattering. Four-phonon collisions make 15% of the scattering of those that carry the heat.", "Half of the heat is carried by phonons below 32 cm⁻¹, and nine tenths below 80, in a spectrum that reaches 179. Half is carried by free paths of over 14 nm, in modes that hold 1.1% of the heat capacity. Half is carried by phonons that are faster than 1.7 km/s, and half by those that live longer than 7.6 ps. These medians follow whichever modes still carry the heat, so more scattering can raise them.", "By frequency, in steps of 20 cm⁻¹ from zero, the shares of the heat are 24, 41, 21, 4, 5 and 3%, with 3% above 120. By branch, counted from the lowest at each wavevector, the first 6 carry 29, 19, 25, 5, 5 and 1%, and the other 30 together 16%.", "These are the 8 modes with the largest shares of the heat on this mesh of 750 wavevectors, each with its number of equivalent wavevectors, its frequency, speed and lifetime, and their joint share: branch 3 at q = (0, 1/5, 0), ×2, 14 cm⁻¹, 3.1 km/s, 60 ps, 3.4%; branch 1 at q = (1/15, 1/5, 0), ×4, 11 cm⁻¹, 1.7 km/s, 100 ps, 3.2%; branch 3 at q = (1/15, 0, 0), ×2, 17 cm⁻¹, 3.4 km/s, 35 ps, 2.7%; branch 3 at q = (0, 0, 1/5), ×2, 21 cm⁻¹, 3.3 km/s, 20 ps, 2.0%; branch 3 at q = (1/15, 1/5, 1/5), ×8, 30 cm⁻¹, 3.2 km/s, 8.2 ps, 1.9%; branch 3 at q = (1/15, 0, 1/5), ×4, 26 cm⁻¹, 3.2 km/s, 12 ps, 1.6%; branch 3 at q = (0, 1/5, 1/5), ×4, 25 cm⁻¹, 3.2 km/s, 12 ps, 1.6%; branch 1 at q = (1/15, 1/5, 1/5), ×8, 16 cm⁻¹, 1.8 km/s, 20 ps, 1.4%. The modes nearest Γ also stand for the longer waves that the mesh misses, so their shares, and those of the lowest frequencies, depend on the mesh.", "It would be 16% higher without four-phonon scattering, the same with one isotope of each element, and the same by relaxation times, which treat every collision as resisting the flow. Tunnelling between modes gives 16% of it, or 0.14 W/(m K), which is left out of the shares of the heat above. Our own correction for the longest sound waves, which phono3py's mesh samples poorly, gives 9% of the conductivity. In grains of 100 nm, whose walls scatter every phonon, it is 0.73 W/(m K), or 83% as much. That includes 0.14 W/(m K) of tunnelling, which was calculated again with the walls' scattering added to the modes' widths. Of the heat in those grains, tunnelling aside, half is carried below 36 cm⁻¹ and nine tenths below 88, and the lowest three branches carry 67%. With tunnelling, the conductivity within such a grain is 0.91 W/(m K) along a, 0.56 along b and 0.73 along c. Tunnelling isn't calculated again for the mean values without four-phonon scattering and with one isotope of each element, but is held at 0.14 W/(m K).", "By the fitted force constants, the lowest optical mode at Γ is 46 cm⁻¹, with 47% of its kinetic energy on Te, 29% on La and 13% on Ba; and the lowest mode of the waves that double the cell, at q = (0, 0, 1/2), is 27 cm⁻¹, moving the atoms mostly along b, with 36% of its kinetic energy on Te, 20% on Ba, 19% on La, 14% on Ag and 10% on Se. Under 40 cm⁻¹ the fit can be off by tens of cm⁻¹, and can hide a weak instability. A mode can be low because its atoms are heavy, so these shares needn't show which atom is held most loosely.", "At 600 K its phonons are strongly damped. Heat then also shifts their frequencies, which is left out, and can change the value by a third or more.", "A separate calculation of its harmonic spectrum, by frozen waves, found no imaginary mode at its own wavevectors."]}, "run_times": {"this_property": ["Drawing of randomly displaced supercells: 2 s on 4 vCPUs (AMD EPYC).", "r²SCAN+rVV10 single point, 122 runs: from 8 s (36 atoms, 8 k-points) to 49 s (60 atoms, 12 k-points) on 16 vCPUs (AMD EPYC), summing to 47 min.", "r²SCAN DFPT permittivity and Born charges with their ground state (12 atoms, 48 k-points, further k-points of its own for the field's response): 55 s on 16 vCPUs (AMD EPYC).", "phono3py and FourPhonon, phonon Boltzmann transport with three-phonon scattering and randomly sampled four-phonon processes, after a fit of force constants to given forces (12 atoms, 750 three-phonon q-points): 3.4 min on 16 vCPUs (AMD EPYC).", "Together these used 14 vCPU-hours."]}}